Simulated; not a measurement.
{"formula": "Ag2TiI6O18", "space_group": "R-3", "property": "effective masses", "method": {"name": "r²SCAN without spin–orbit coupling or phonons, as the bare bands' conductivity masses, averaged over each edge's carriers at 300 K", "program": "The DFT code and BoltzTraP2 26.3.1", "known_error": "We have no test on bands as narrow as its holes', whose masses depend strongly on the functional, and whose real carriers often hop as small polarons, while in our tests the electrons' masses of 12 semiconductors were 8% off HSE06's."}, "notes": ["A carrier's mass is the harmonic mean over directions.", "The distance to the next band is the least at one k-point, among the states within 0.1 eV of the edge.", "Spin–orbit coupling on its heavy atoms can change the masses markedly.", "Coordinates of k are in the reciprocal axes of the conventional cell.", "The remaining notes are on the crystal's structure and ground state.", "r²SCAN puts Cu's and Ag's filled d levels too high, so such a compound's gap is typically 0.8 to 1.5 eV too narrow, and can close.", "With spin–orbit coupling a gap in r²SCAN is usually too narrow, so it needn't be nearer the real one than the gap without."], "values": {"electron_mass_mₑ": 2.3, "electron_masses_by_direction_mₑ": {"in the ab plane": 1.9, "along c": 4.0}, "electron_density_of_states_mass_mₑ": 4.2, "effective_density_of_conduction_states_at_300_K_per_cm3": 2.2e+20, "conduction_bottom_at": "zone-boundary point k = (0.5, 0.5, 0)", "distance_to_the_next_conduction_band_eV": 0.11, "hole_mass_mₑ": 13, "hole_masses_by_direction_mₑ": {"in the ab plane": 11, "along c": 21}, "hole_density_of_states_mass_mₑ": 18, "effective_density_of_valence_states_at_300_K_per_cm3": 1.9e+21, "valence_top_at": "near k = (0, 0.08, 1.17)", "distance_to_the_next_valence_band_eV": 0.0}, "structure": {"cell": {"a": 10.895, "c": 11.394}, "sites": [["Ag", "6c", 0, 0, 0.3159], ["Ti", "3a", 0, 0, 0], ["I", "18f", 0.005, 0.397, 0.7735], ["O", "18f", 0.0721, 0.5767, 0.3585], ["O", "18f", 0.0773, 0.5518, 0.112], ["O", "18f", 0.0818, 0.1675, 0.101]], "relaxed_in": "r²SCAN", "starting_structure": "a measured one from the Crystallography Open Database"}, "ground_state": {"method": "r²SCAN", "program": "dft", "energy_above_hull_meV_per_atom": 1, "magnetic_order": "none"}, "run_times": {"this_property": ["r²SCAN single point with band energies, 5 runs (27 atoms, 3×3×3 k-mesh): from 9 s (bands at 32 k-points) to 34 s (bands at 320 k-points) on 16 vCPUs (AMD EPYC), summing to 2.1 min.", "r²SCAN single point with band energies (27 atoms, 3×3×3 k-mesh, bands at 1 k-point): 11 s on 4 vCPUs (AMD EPYC).", "BoltzTraP2, band interpolation and Boltzmann transport (27 atoms, 12 bands, 347 irreducible k-points): 8 s on 4 vCPUs (AMD EPYC).", "Together these used 34 vCPU-minutes."]}}